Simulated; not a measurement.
{"formula": "HfCo2Ir", "space_group": "P4/mmm", "property": "electric field gradients and quadrupole couplings", "method": {"name": "r²SCAN", "program": "dft", "known_error": "These runs use the DFT code's usual PAW data, as the ground state did."}, "notes": ["The gradients are for atoms at rest. Vzz is the tensor's principal value of largest size. A coupling is the size of eQVzz/h, for the isotope's tabulated quadrupole moment Q (Stone, IAEA, INDC(NDS)-0833, 2021).", "Spin–orbit coupling is left out, which can move the gradients at and beside Hf and Ir. In our tests it moved some heavy elements' by next to nothing, and Bi's in Bi₂Se₃ by over half.", "The gradients are those of the magnetic state, whose order, uneven filling of the orbitals or slight distortion can give a site a gradient or an asymmetry that the structure's symmetry forbids. Where it makes a site's atoms differ, the largest is given. An NQR line leaves out the hyperfine field of that order, which would split it.", "The remaining notes are on the crystal's structure and ground state.", "r²SCAN puts the magnetic metals Cr, Fe and Co too low in energy beside many of their compounds, so one that has been made can seem unstable, most of all where that element is among its competing phases.", "r²SCAN can give a metal moments that are too large, or that the real one lacks, and can choose the wrong order."], "caution": "Some of these results are doubtful; see the notes after them.", "values": {"sites": {"Hf": {"Vzz_1e21_V_per_m2": 3.26, "asymmetry": 0.0, "isotope": "177Hf", "quadrupole_coupling_size_MHz": 265, "highest_NQR_line_MHz": 56.9}, "Co": {"Vzz_1e21_V_per_m2": 3.91, "asymmetry": 0.0, "isotope": "59Co", "quadrupole_coupling_size_MHz": 39.7, "highest_NQR_line_MHz": 8.5}, "Ir": {"Vzz_1e21_V_per_m2": -24.7, "asymmetry": 0.0, "Vzz_axis": "along c", "isotope": "191Ir", "quadrupole_coupling_size_MHz": 488, "highest_NQR_line_MHz": 244}}}, "structure": {"cell": {"a": 3.743, "c": 4.006}, "sites": [["Hf", "1a", 0, 0, 0], ["Co", "2e", 0, 0.5, 0.5], ["Ir", "1c", 0.5, 0.5, 0]], "relaxed_in": "r²SCAN", "starting_structure": "a calculated one from the Alexandria database"}, "ground_state": {"method": "r²SCAN", "program": "dft", "energy_above_hull_meV_per_atom": 138, "magnetic_order": "antiferromagnetic"}, "notes_on_the_results": {"notes": ["By Löwdin's projections in the DFT code, Ir's d orbitals hold 8.13 electrons, and dxy + dx²−y² − (dxz + dyz)/2 − dz² is −0.01, with z along the axis of Vzz. These counts move charge from anions to cations, so they compare only between sites with like neighbours, and to about 0.03 electron. A positive imbalance makes Vzz more positive, but uneven p orbitals, which aren't counted, often outweigh it.", "The gradient at Ir is less sure than the known error says.", "At Hf and Co, a coarser mesh of k-points may change the gradient by up to a quarter, or by 0.04 × 10²¹ V/m² where it is small."]}, "run_times": {"this_property": ["r²SCAN single point with electric field gradients (8 atoms, 3,388 k-points, spin-polarised): 2.6 min on 16 vCPUs (Intel Xeon).", "r²SCAN single point with electric field gradients on a coarser k-mesh as a check (8 atoms, 1,620 k-points, spin-polarised): 84 s on 4 vCPUs (Intel Xeon).", "r²SCAN single point (8 atoms, 768 k-points, spin-polarised): 57 s on 4 vCPUs (AMD EPYC).", "Together these used 51 vCPU-minutes."]}}